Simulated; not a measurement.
{"formula": "Sb2Te3", "space_group": "P-3m1", "property": "surface energy and band edges", "of": {"face": "(0 0 0 1)", "termination": "Te, with Sb at 1.70 Å beneath it as cut"}, "method": {"name": "r²SCAN+rVV10 on a slab, with HSE06 for the band edges that are marked so", "program": "dft", "known_error": "In our tests on ten faces, ionisation energies were on average 0.4 eV off in HSE06 and 0.8 in r²SCAN, and up to 1.1 and 1.7 too low (MgO), and seven faces' affinities 0.3 and 0.4 eV off on average, and up to 0.9 and 1.2; the surface energy is untested."}, "notes": ["Layers, chains or molecules can stay where the learned potential left them, with forces under the limit, so the outer atoms' moves are unsure.", "The cut breaks no bond between nearest neighbours.", "The slab is bare and stoichiometric. A learned potential (PET-OMat) chose its cut and starting positions, from which r²SCAN+rVV10 relaxed it, with its middle held. A reconstruction may have been missed.", "The remaining notes are on the crystal's structure and ground state.", "Without spin–orbit coupling, a narrow gap in r²SCAN+rVV10 of a compound of Sb, Te, Hg or Tl can be too wide as well as too narrow.", "With spin–orbit coupling a gap in r²SCAN+rVV10 is usually too narrow, so it needn't be nearer the real one than the gap without."], "caution": "Some of these results are doubtful; see the notes after them.", "structure": {"cell": {"a": 4.267, "c": 10.584}, "sites": [["Sb", "2d", "1/3", "2/3", 0.1876], ["Te", "1a", 0, 0, 0], ["Te", "2d", "1/3", "2/3", 0.6514]], "relaxed_in": "r²SCAN+rVV10", "starting_structure": "a calculated one from the Open Quantum Materials Database", "slab": {"atoms": 10, "thickness_A": 21.2, "surface_cell": {"a": 4.27, "b": 4.27, "gamma": 120.0}}}, "values": {"surface_energy_J_per_m2": 0.15, "cleavage_energy_meV_per_A2": 19.1, "ionisation_energy_eV": 4.67, "electron_affinity_eV": 4.31, "ionisation_energy_hse06_eV": 4.75, "electron_affinity_hse06_eV": 4.19, "gap_at_face_eV": 0.36, "tensile_surface_stress_averaged_over_directions_N_per_m": 0.1, "outer_atoms_move_out_from_slab_middle_A": {"Te": -0.01}}, "ground_state": {"method": "r²SCAN+rVV10", "program": "dft", "energy_above_hull_meV_per_atom": 0, "magnetic_order": "none"}, "notes_on_the_results": {"notes": ["The values leave out spin–orbit coupling, which takes the crystal's gap from 0.36 to 0.00 eV, and can move both band edges. If it inverts the bands, the real face may have states that cross the gap."]}, "run_times": {"this_property": ["The learned potential PET-OMat, first guess at the structure, which DFT may not use (5 atoms): 10 s on 4 vCPUs (AMD EPYC).", "The learned potential PET-OMat, screening and relaxations of candidate slabs, 2 runs (at most 128 atoms): 31 s (1 face) and 78 s (13 faces) on 16 vCPUs (Intel Xeon).", "r²SCAN+rVV10 relaxation in a fixed cell (5 atoms, 36 k-points, cell with vacuum, 4 steps): 11 s on 4 vCPUs (AMD EPYC).", "r²SCAN+rVV10 relaxation in a fixed cell, 3 runs (cell with vacuum): from 7 s (10 atoms, 36 k-points, 2 steps) to 76 s (40 atoms, 12 k-points, 7 steps) on 16 vCPUs (AMD EPYC), summing to 2.3 min.", "r²SCAN+rVV10 single point, 5 runs: from 5 s (5 atoms, 16 k-points, cell with vacuum) to 14 s (5 atoms, 196 k-points) on 4 vCPUs (AMD EPYC), summing to 43 s.", "r²SCAN+rVV10 single point, 3 runs (cell with vacuum): from 18 s (30 atoms, 8 k-points) to 30 s (40 atoms, 14 k-points) on 16 vCPUs (AMD EPYC), summing to 76 s.", "r²SCAN+rVV10 single point with band energies, 2 runs: 7 s (5 atoms, 144 k-points, bands at 1 k-point) and 15 s (10 atoms, 49 k-points, bands at 16 k-points, cell with vacuum) on 4 vCPUs (AMD EPYC).", "r²SCAN+rVV10 single point with band energies (40 atoms, 14 k-points, bands at 26 k-points, cell with vacuum): 1.7 min on 16 vCPUs (AMD EPYC).", "HSE06 single point with band energies (5 atoms, 144 k-points, bands at 5 k-points): 15 s on 16 vCPUs (AMD EPYC).", "HSE06 single point, 2 runs (cell with vacuum): 9 s (5 atoms, 16 k-points) and 2.5 min (30 atoms, 8 k-points) on 16 vCPUs (AMD EPYC).", "Together these used 2.8 vCPU-hours.", "These runs were for 2 cuts of its faces together."]}}